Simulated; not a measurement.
{"formula": "Ba2SmSbO6", "space_group": "Fm-3m", "property": "band gap under pressure", "method": {"name": "r²SCAN, from cells of slightly less and more volume with the shape and atoms relaxed, at 0 K", "program": "our DFT code", "known_error": "In our tests of r²SCAN on nine mostly stiff crystals without moments, the gap's dE/d ln V was on average 1.0 eV from the measured one and its dE/dP 7 meV per GPa, though a soft crystal's error per GPa can be many times that; none of those tests used our PAW files with 4f in the core."}, "notes": ["With 4f held in the core, the band edges are those of the other electrons, and the real crystal may have a 4f level between them.", "The slopes leave out spin–orbit coupling, which can change them.", "The remaining notes are on the crystal's structure and ground state.", "Sm is calculated as trivalent, with its 4f electrons held in the core, so their moment and levels are left out. Its PAW file is pslibrary's, regenerated with an added f projector that was set by agreement with VASP.", "Sm's empty 4f level may really lie below the conduction band, and narrow the gap.", "The gap in r²SCAN is usually too narrow, unless a real 4f level lies inside it.", "The ground state's values with spin–orbit coupling are our DFT code's without it, plus the changes that VASP finds in r²SCAN, since our DFT code can't add it with our PAW files that hold 4f electrons in the core."], "structure": {"cell": {"a": 8.537}, "sites": [["Ba", "8c", 0.25, 0.25, 0.25], ["Sm", "4a", 0, 0, 0], ["Sb", "4b", 0.5, 0.5, 0.5], ["O", "24e", 0.267, 0, 0]], "relaxed_in": "r²SCAN", "starting_structure": "a measured one from the Crystallography Open Database"}, "values": {"gap_slope_with_pressure_meV_per_GPa": 81.4, "gap_slope_with_log_volume_eV": -11.5, "least_direct_gap_slope_with_log_volume_eV": -11.5, "hydrostatic_bulk_modulus_GPa": 141}, "ground_state": {"method": "r²SCAN", "program": "our DFT code", "energy_above_hull_meV_per_atom": 0, "band_gap_eV": 4.79, "band_gap_with_spin_orbit_eV": 4.78, "magnetic_order_without_4f_moments": "none"}, "notes_on_the_results": {"notes": ["With 2% less and more volume (steps of 0.02 in ln V), and the shape and atoms relaxed, the pressure changes by +2.95 and −2.69 GPa, which is a bulk modulus of 141 GPa.", "The r²SCAN gap changes by +233 meV when squeezed and by −226 meV when stretched, so dE/d ln V is −11.47 eV and dE/dP is 81.4 meV per GPa.", "The gap stays direct, so the least direct gap has nearly the same slope."]}, "run_times": {"this_property": ["Our DFT code, r²SCAN relaxation in a fixed cell, 3 runs (10 atoms, 6×6×6 k-mesh): from 10 s (1 step) to 15 s (3 steps) on 4 vCPUs (AMD EPYC), summing to 39 s.", "Our DFT code, r²SCAN single point with band energies, 3 runs (10 atoms, 4×4×4 k-mesh, bands at 22 k-points): 9 to 12 s each on 4 vCPUs (AMD EPYC), summing to 32 s.", "Together these used 4.7 vCPU-minutes."]}}